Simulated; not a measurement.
{"formula": "Ba3PaF10", "space_group": "Cmcm", "property": "Bader charges", "method": {"name": "r²SCAN, with Bader's analysis of the density", "program": "our DFT code", "known_error": "In our tests on over 100 crystals, our DFT code's and VASP's mean charges of an element differed by 0.01 e in the median, and by about 0.3 e at most, in perchlorates, where our DFT code's match a calculation with all the electrons."}, "notes": ["Sites are numbered by element in the order of the structure's list, and are given only where an element's atoms differ by 0.05 e or more.", "A Bader charge is not an oxidation state: in a salt it's usually smaller, and in an alloy it also counts how the atoms share the space.", "Our own script averages the atoms' charges, and gives any maximum of the density on a bond between two like atoms of a non-metal or metalloid to those atoms.", "The values leave out spin–orbit coupling.", "The remaining notes are on the crystal's structure and ground state.", "Few compounds of Pa have been made, so a missing competing phase is likelier than usual.", "A partly filled 5f shell has several states in r²SCAN, and a calculation can end in one that is up to 0.1 eV per atom above the lowest, with another gap and another ranking of the magnetic orders.", "r²SCAN puts the filled 5f levels of protactinium too high and the empty ones too low, so the real gap may be much wider than r²SCAN's, as it was by 1.5 to 2 eV in our tests of three dioxides.", "With spin–orbit coupling a gap in r²SCAN is usually too narrow, so it needn't be nearer the real one than the gap without.", "r²SCAN can choose the wrong magnetic order, or give one to a crystal that really has none."], "caution": "The crystal's structure or ground state is in some doubt; see the notes after the results.", "values": {"mean_charges_e": {"Ba": 1.74, "Pa": 2.92, "F": -0.82}, "charges_of_unlike_sites_e": {"F1": -0.85, "F2": -0.78, "F3": -0.8, "F4": -0.82}, "mean_basin_volumes_Å3": {"Ba": 23.9, "Pa": 16.0, "F": 14.8}}, "structure": {"cell": {"a": 11.175, "b": 13.481, "c": 6.284}, "sites": [["Ba", "4c", 0, 0.1088, 0.25], ["Ba", "8g", 0.219, 0.3898, 0.25], ["Pa", "4c", 0, 0.6779, 0.25], ["F", "8e", 0.1356, 0, 0], ["F", "8f", 0, 0.4048, 0.0532], ["F", "8g", 0.1768, 0.5912, 0.25], ["F", "16h", 0.1232, 0.2267, 0.5238]], "relaxed_in": "r²SCAN", "starting_structure": "a guess, made by putting other elements into another crystal's structure, and relaxing or resizing it with learned potentials"}, "ground_state": {"method": "r²SCAN", "program": "our DFT code", "energy_above_hull_meV_per_atom": 0, "magnetic_order": "ferromagnetic", "kind_of_order_is_decided_in_this_method": false}, "notes_on_the_results": {"notes": ["The remaining notes are on the crystal's structure and ground state.", "The ground state's moments on protactinium are the spins alone, without the orbital moments that spin–orbit coupling brings. The real moments on protactinium, and their order, may be quite different, or they may vanish.", "The magnetic order is undecided, since the lowest states are too close to rank with confidence."]}, "run_times": {"this_property": ["Our DFT code, r²SCAN single point with Bader charges (28 atoms, 90 k-points, spin-polarised): 90 s on 16 vCPUs (Intel Xeon)."]}}